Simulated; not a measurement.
{"material": "amorphous Ge₄₉Ga₁₉Se₃₂", "family": "infrared chalcogenide glasses", "design": {"base": "Ge", "second": "Ga", "second_percent": 19, "third": "Se", "third_percent": 32, "fourth": null, "fourth_percent": 0}, "nominal_atomic_percent": {"Ga": 19.0, "Ge": 49.0, "Se": 32.0}, "method": "One cell of this glass, which learned potentials quenched from the melt and DFT then relaxed. One cell's values scatter about the glass's. The melts were cooled under a load, which was chosen to bring six trial glasses near their measured densities. So fast a quench leaves more disorder than a real glass has, and the composition may really crystallise or unmix. The cells were relaxed in r²SCAN+rVV10 at one k-point, without spin, first by VASP and then more tightly by our DFT code, which moved this cell's atoms by up to 1.06 Å. The density, the neighbours, the spectrum and HSE06's levels are our DFT code's, of the cells as it left them. The moduli, the formation energy and any dielectric constant are VASP's, of the cells as VASP had left them. A cell counts as relaxed if no force is over 0.15 eV/Å. A learned potential proposes how the ions follow a strain or a field, and directions in which it slides are pinned. That can leave one cell's modulus a fifth too high. The moduli are Voigt's averages, an upper bound. Neighbours are counted within 0.4 Å of the sum of their covalent radii but not across four-membered rings, and their means are over the atoms. The mean bond length averages each kind of bond's median. The formation energy is from the elements' crystals and molecules, whose runs had their own cutoff and k-meshes, with no correction. The electrons' responses are plain r²SCAN's. The spectrum is our DFT code's, of independent electrons on a 2×2×2 mesh, with the empty bands raised by HSE06's shift. Tauc's line is fitted where α is 100,000 to 400,000 per cm. The index is at 1550 nm, from that spectrum alone. The index leaves out the defects' absorption, below the Tauc gap or under 0.25 eV in r²SCAN. From that cut up to the foot of the range of Tauc's fit, or to 0.2 eV above the cut if that is higher, ε₂ is capped by a curve of Tauc's form, (1 − cut/E)², which is scaled to meet the spectrum there, so that ε₂ falls to zero with no step. That shape is a choice. The cut, and the share of ε₂ that the cap keeps, are the whole glass's. A nearly gapless cell's index can be a fifth from the others'. In plain r²SCAN this cell's gap is 0.68 eV at Γ, but 0.38 eV on the spectrum's mesh, so a gap at Γ overstates its band gap.", "check_against_measurements": {"summary": "Against measurements on chalcogenide films and glasses, this method's mean error, and its root-mean-square error in a change, were: density 3% low and 4% (32 cases, and 1 with no value); Young's modulus 14% low and 20% (32 cases); index 7% high and 11% (18 cases); dielectric constant κ 4% high and 24% (8 cases, and 2 with no value); Tauc gap 22% low and 29% (27 cases). Over amorphous materials of all sorts, they were 1% high and 2% for 50 bond lengths, and 1% high and 13% for 53 coordination numbers. Between like materials the Tauc gap did no better than predicting no change. There were too few cases to judge dielectric constant κ. No formation energy or thermal conductivity was compared. The check didn't have the cap on the spectrum, or our DFT code's relaxation, spectra and levels, so the errors with those are untested.", "properties": {"density": {"bar": "met", "least_change_taken_as_resolved": "10%"}, "Young's modulus": {"bar": "missed, with an error in a change of 20%, against a bar of 13% and 44% for predicting no change", "least_change_taken_as_resolved": "22%"}, "refractive index": {"bar": "missed, with an error in a change of 11%, against a bar of 3.5% and 22% for predicting no change", "least_change_taken_as_resolved": "13%"}, "mean bond length": {"bar": "missed, with an error in a change of 2.7% among films, against a bar of 2% and 22% for predicting no change", "least_change_taken_as_resolved": "4%"}, "mean coordination number": {"bar": "missed, with an error in a change of 13% (15% among films), against a bar of 10% and 69% for predicting no change", "least_change_taken_as_resolved": "17%"}}, "failed": {"Tauc gap, between like materials": "an error in a change of 29%, against a bar of 9% and 24% for predicting no change"}}, "atoms_in_the_cell": {"Ga": 18, "Ge": 47, "Se": 31}, "density_g_per_cm3": 4.976, "youngs_modulus_gpa": null, "mean_coordination": 3.521, "mean_bond_length_angstrom": 2.46, "formation_energy_ev_per_atom": -0.146, "static_dielectric_constant": null, "refractive_index": 3.768, "tauc_gap_ev": 0.679, "bulk_modulus_gpa": null, "shear_modulus_gpa": null, "electronic_dielectric_constant": null, "hse06_gap_between_levels_at_gamma_ev": 0.967, "failures": [], "structure_from_the_learned_potential": {"cubic_cell_side_angstrom": 13.42, "positions_angstrom": {"Ga": [[9.049, 5.464, 1.993], [0.431, 4.389, 1.067], [4.297, 1.09, 10.666], [9.436, 7.035, 12.59], [7.949, 4.069, 9.123], [5.923, 11.531, 10.603], [4.877, 0.63, 0.994], [0.547, 2.729, 5.063], [1.581, 8.537, 4.79], [11.336, 8.936, 6.627], [8.772, 9.639, 2.206], [3.729, 9.349, 8.303], [10.349, 1.772, 6.302], [13.371, 0.532, 1.436], [2.409, 4.682, 11.849], [8.183, 12.166, 5.678], [0.153, 12.318, 5.114], [10.419, 12.755, 2.893]], "Ge": [[10.475, 1.156, 11.162], [9.405, 10.381, 9.749], [5.752, 10.791, 8.269], [3.79, 8.278, 6.06], [1.346, 7.629, 0.905], [10.312, 12.73, 9.342], [0.015, 3.963, 12.004], [8.267, 1.163, 12.533], [0.232, 6.483, 4.599], [11.709, 6.503, 6.2], [0.585, 7.936, 11.903], [11.967, 5.091, 10.291], [13.309, 1.37, 8.811], [7.012, 7.318, 8.222], [7.516, 6.671, 4.77], [5.012, 4.099, 6.622], [7.287, 8.013, 12.077], [7.816, 10.334, 11.611], [0.954, 0.118, 12.704], [5.311, 10.204, 0.571], [4.259, 10.747, 2.712], [3.394, 13.389, 12.588], [6.149, 4.419, 10.694], [1.698, 10.14, 11.416], [3.085, 3.809, 8.186], [9.592, 5.396, 5.476], [1.967, 9.725, 2.635], [7.09, 3.377, 12.687], [3.974, 3.457, 10.461], [6.87, 3.02, 3.397], [5.595, 6.513, 6.323], [8.568, 3.169, 5.36], [7.62, 9.022, 4.25], [9.133, 9.931, 5.941], [12.404, 2.854, 7.032], [6.071, 6.822, 10.403], [1.75, 5.912, 7.86], [7.85, 9.609, 7.982], [3.952, 11.09, 12.116], [11.555, 7.395, 11.207], [5.339, 9.859, 4.797], [2.183, 1.465, 7.898], [1.918, 6.542, 10.344], [7.647, 10.957, 0.526], [12.809, 5.09, 7.935], [7.265, 13.282, 1.009], [13.02, 1.659, 11.299]], "Se": [[9.231, 4.57, 13.177], [12.543, 12.528, 8.531], [1.679, 10.327, 9.036], [10.152, 3.201, 9.813], [10.462, 4.222, 3.388], [0.54, 11.804, 2.77], [4.709, 2.973, 4.557], [11.658, 0.336, 4.738], [6.938, 2.793, 7.344], [0.895, 2.471, 2.563], [5.695, 7.846, 0.451], [3.885, 0.019, 8.571], [6.762, 0.456, 10.703], [1.936, 0.658, 5.592], [12.971, 6.441, 2.189], [13.343, 11.435, 12.296], [0.123, 10.087, 6.165], [6.777, 5.525, 2.789], [8.162, 0.027, 3.46], [3.959, 7.962, 10.39], [10.876, 10.465, 2.924], [2.711, 5.492, 0.778], [5.7, 11.975, 6.099], [11.028, 0.664, 1.042], [11.437, 9.114, 9.392], [1.875, 4.803, 4.915], [5.265, 3.105, 0.83], [9.024, 6.076, 8.362], [4.176, 13.105, 3.093], [9.971, 7.63, 1.462], [8.888, 0.26, 7.594]]}}, "structure_relaxed_by_dft": {"cubic_cell_side_angstrom": 13.342, "positions_angstrom": {"Ga": [[9.028, 5.253, 1.998], [0.404, 4.374, 0.998], [4.281, 1.057, 10.609], [9.477, 7.015, 12.61], [7.831, 3.797, 9.007], [5.88, 11.44, 10.579], [4.908, 0.53, 1.091], [0.499, 2.836, 4.976], [1.544, 8.538, 4.771], [11.213, 9.255, 5.327], [8.685, 9.456, 2.305], [3.714, 9.255, 8.346], [10.322, 1.716, 6.308], [13.193, 0.484, 1.363], [2.451, 4.614, 11.798], [7.974, 12.169, 5.695], [0.293, 12.306, 5.009], [10.374, 12.558, 3.002]], "Ge": [[10.412, 1.141, 11.087], [9.444, 10.296, 9.767], [5.719, 10.712, 8.266], [3.679, 8.278, 6.1], [1.508, 7.547, 0.894], [10.257, 12.66, 9.295], [0.006, 4.005, 11.846], [8.248, 1.061, 12.438], [0.228, 6.465, 4.493], [11.524, 6.728, 5.881], [0.675, 7.908, 11.894], [11.936, 5.235, 10.185], [13.163, 1.505, 8.721], [6.918, 7.271, 8.168], [7.355, 6.74, 4.839], [4.878, 4.096, 6.661], [7.327, 7.941, 12.03], [7.8, 10.272, 11.542], [0.953, 0.205, 12.585], [5.347, 10.141, 0.595], [4.28, 10.669, 2.714], [3.415, 0.042, 12.588], [6.132, 4.327, 10.674], [1.72, 10.127, 11.36], [2.931, 3.848, 8.139], [9.317, 5.53, 5.734], [1.998, 9.654, 2.602], [7.243, 3.308, 12.631], [3.938, 3.395, 10.359], [6.685, 3.218, 3.612], [5.421, 6.501, 6.316], [8.944, 3.202, 4.915], [7.484, 9.087, 4.341], [8.988, 9.988, 5.989], [12.297, 3.043, 6.939], [6.111, 6.731, 10.381], [1.689, 6.059, 7.842], [7.841, 9.535, 8.039], [3.946, 11.05, 12.097], [11.558, 7.439, 11.292], [5.216, 9.858, 4.87], [2.105, 1.501, 7.88], [1.916, 6.474, 10.348], [7.746, 10.798, 0.543], [12.602, 5.364, 7.764], [7.261, 13.086, 0.983], [12.934, 1.707, 11.189]], "Se": [[9.331, 4.516, 13.029], [12.459, 12.559, 8.417], [1.572, 10.074, 8.984], [10.082, 3.16, 9.734], [10.403, 3.675, 3.05], [0.682, 11.824, 2.682], [4.525, 2.966, 4.555], [11.587, 0.23, 4.788], [6.773, 2.707, 7.164], [0.707, 2.433, 2.498], [5.755, 7.776, 0.514], [3.485, 13.164, 8.717], [6.735, 0.452, 10.573], [1.919, 0.781, 5.545], [12.95, 6.47, 2.086], [13.3, 11.411, 12.236], [0.093, 10.113, 6.067], [6.75, 5.559, 2.802], [8.116, 0.007, 3.436], [4.003, 7.901, 10.441], [10.949, 10.203, 2.941], [2.761, 5.262, 0.801], [5.53, 11.978, 6.184], [10.885, 0.153, 0.909], [11.425, 9.012, 9.483], [1.924, 4.837, 4.766], [5.683, 2.982, 1.248], [8.905, 5.887, 8.163], [4.266, 13.003, 3.202], [9.89, 7.445, 1.632], [8.762, 0.35, 7.586]]}}, "structure_as_vasp_had_left_it": {"cubic_cell_side_angstrom": 13.366, "positions_angstrom": {"Ga": [[9.126, 5.379, 2.007], [0.424, 4.349, 1.034], [4.291, 1.053, 10.621], [9.465, 7.037, 12.556], [7.834, 3.811, 9.039], [5.878, 11.453, 10.566], [4.895, 0.54, 1.065], [0.498, 2.771, 5.001], [1.559, 8.549, 4.748], [11.313, 9.023, 6.366], [8.736, 9.556, 2.239], [3.694, 9.292, 8.331], [10.338, 1.701, 6.299], [13.259, 0.514, 1.393], [2.438, 4.648, 11.802], [8.054, 12.18, 5.656], [0.191, 12.304, 5.033], [10.346, 12.671, 2.886]], "Ge": [[10.431, 1.117, 11.123], [9.398, 10.326, 9.706], [5.716, 10.739, 8.241], [3.697, 8.3, 6.083], [1.407, 7.555, 0.889], [10.246, 12.685, 9.296], [0.006, 3.971, 11.903], [8.259, 1.075, 12.465], [0.214, 6.492, 4.549], [11.599, 6.564, 6.084], [0.615, 7.908, 11.876], [11.955, 5.15, 10.214], [13.211, 1.42, 8.754], [6.909, 7.299, 8.176], [7.387, 6.756, 4.856], [4.904, 4.099, 6.663], [7.301, 7.955, 12.03], [7.8, 10.282, 11.531], [0.947, 0.172, 12.625], [5.319, 10.153, 0.571], [4.273, 10.69, 2.702], [3.407, 0.024, 12.583], [6.131, 4.34, 10.7], [1.705, 10.128, 11.397], [2.959, 3.822, 8.152], [9.331, 5.543, 5.807], [1.971, 9.688, 2.583], [7.264, 3.333, 12.659], [3.938, 3.394, 10.392], [6.742, 3.235, 3.59], [5.433, 6.51, 6.319], [8.994, 3.237, 4.924], [7.538, 9.082, 4.272], [9.077, 9.982, 5.915], [12.337, 2.936, 6.979], [6.081, 6.748, 10.38], [1.7, 6.009, 7.826], [7.824, 9.561, 7.954], [3.938, 11.053, 12.099], [11.544, 7.414, 11.171], [5.262, 9.864, 4.849], [2.128, 1.467, 7.886], [1.895, 6.494, 10.333], [7.699, 10.832, 0.506], [12.689, 5.194, 7.854], [7.247, 13.125, 0.974], [12.955, 1.67, 11.219]], "Se": [[9.354, 4.542, 13.077], [12.449, 12.519, 8.421], [1.569, 10.141, 9.021], [10.095, 3.149, 9.755], [10.51, 3.841, 3.13], [0.61, 11.821, 2.705], [4.57, 3.002, 4.536], [11.598, 0.302, 4.715], [6.82, 2.737, 7.158], [0.848, 2.424, 2.525], [5.739, 7.787, 0.499], [3.624, 13.221, 8.648], [6.75, 0.452, 10.6], [1.906, 0.713, 5.563], [12.934, 6.41, 2.146], [13.302, 11.406, 12.283], [0.188, 10.116, 6.13], [6.826, 5.589, 2.795], [8.089, 0.087, 3.416], [3.976, 7.924, 10.432], [10.851, 10.386, 2.953], [2.745, 5.323, 0.79], [5.592, 11.995, 6.139], [10.928, 0.484, 0.928], [11.448, 9.101, 9.364], [1.881, 4.83, 4.861], [5.695, 3.012, 1.238], [8.907, 5.92, 8.232], [4.229, 13.028, 3.175], [9.974, 7.563, 1.519], [8.764, 0.342, 7.57]]}}, "notes_on_the_results": {"why_null": "Values of youngs_modulus_gpa, bulk_modulus_gpa, shear_modulus_gpa, static_dielectric_constant and electronic_dielectric_constant that aren't known to be sound are left out."}, "run_times": ["melt and quench on a learned NEP in LAMMPS, and an anneal on PET-MAD-S 1.6, 6 runs (96 to 104 atoms): 1,112 to 1,477 s each on 4 vCPUs (AMD EPYC).", "r²SCAN+rVV10 relaxation in our DFT code, 6 runs (96 to 104 atoms): 65 to 351 s each on 8 vCPUs (AMD EPYC).", "r²SCAN optical spectrum and HSE06 levels in our DFT code, 6 runs (96 to 104 atoms): 87 to 184 s each on 16 vCPUs (AMD EPYC, Intel Xeon)."]}